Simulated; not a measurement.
{"formula": "Sr11Mg2Si10", "space_group": "C2/m", "property": "relaxed structure and formation energy", "method": {"name": "r²SCAN", "program": "dft", "known_error": "On alloys and other crystals with few anions or none in our tests, it missed measured formation enthalpies by 0.05 eV per atom and volumes by 1.5% on average. Its competing phases and elements may have used one too. Put on one zero, their energies agreed within 0.13 meV per atom in nine of ten, but about one magnetic run in fifty ended in another state."}, "notes": ["A learned potential took the relaxation's first steps, and DFT finished it. No distortion of lower symmetry was looked for, except any that an order of spins or orbitals brings, so the crystal may be unstable against one.", "The hull is built from a list of measured and predicted phases of these elements, in the same method. Most of those were relaxed by a learned potential and then loosely by DFT, which in a few left the potential's cell as it was.", "The states at the Fermi level are averaged over about 0.1 eV.", "A label such as Sr1 counts that element's sites, in the structure's order.", "No start had opposed spins.", "Our list of phases has no other structure of this formula, so none was compared.", "r²SCAN can give a metal moments that are too large, or that the real one lacks, and can choose the wrong order."], "structure": {"cell": {"a": 19.695, "b": 4.759, "c": 14.872, "beta": 112.09}, "sites": [["Sr", "2a", 0, 0, 0], ["Sr", "4i", 0.0717, 0, 0.4424], ["Sr", "4i", 0.1441, 0, 0.7162], ["Sr", "4i", 0.294, 0, 0.6223], ["Sr", "4i", 0.3425, 0, 0.8955], ["Sr", "4i", 0.4828, 0, 0.1971], ["Mg", "4i", 0.2801, 0, 0.0828], ["Si", "4i", 0.1113, 0, 0.2366], ["Si", "4i", 0.1433, 0, 0.9297], ["Si", "4i", 0.2398, 0, 0.2532], ["Si", "4i", 0.3307, 0, 0.4205], ["Si", "4i", 0.4544, 0, 0.4163]], "relaxed_in": "r²SCAN", "before_relaxation": {"source": "a calculated one from the Materials Project", "space_group": "C2/m", "cell": {"a": 19.738, "b": 4.761, "c": 14.903, "beta": 112.19}, "sites": [["Sr", "2a", 0, 0, 0], ["Sr", "4i", 0.0714, 0, 0.4415], ["Sr", "4i", 0.1438, 0, 0.7173], ["Sr", "4i", 0.2936, 0, 0.6218], ["Sr", "4i", 0.3426, 0, 0.8957], ["Sr", "4i", 0.4829, 0, 0.1962], ["Mg", "4i", 0.2805, 0, 0.0827], ["Si", "4i", 0.1114, 0, 0.2365], ["Si", "4i", 0.1426, 0, 0.9302], ["Si", "4i", 0.2401, 0, 0.2533], ["Si", "4i", 0.3309, 0, 0.4207], ["Si", "4i", 0.4544, 0, 0.416]]}}, "values": {"formation_energy_eV_per_atom": -0.512, "energy_above_hull_meV_per_atom": 6, "cohesive_energy_eV_per_atom": 3.55, "band_gap_eV": 0.0, "states_at_fermi_level_per_eV_per_atom": 0.14, "unenhanced_sommerfeld_coefficient_mJ_per_K2_per_mol_of_atoms": 0.34, "density_g_per_cm3": 3.33, "volume_Å3_per_atom": 28.08, "magnetic_order": "ferromagnetic", "kind_of_order_is_decided_in_this_method": false, "net_moment_μB_per_formula_unit": 0.89, "dimensions_of_bonding": 3, "is_polar": false, "nearest_neighbours_Å": {"Si–Si": 2.45, "Mg–Si": 2.8, "Sr–Si": 3.18}, "neighbours": {"Sr1": "4 Si (2 at 3.36 and 2 at 3.37 Å) and 8 Sr (4 at 3.75 and 4 at 3.89 Å)", "Sr2 and Sr4": "7 Si at 3.23 to 3.43 Å and 8 Sr at 3.71 to 4.20 Å", "Sr3": "7 Si at 3.18 to 3.29 Å, 2 Mg at 3.67 Å and 6 Sr at 3.71 to 4.01 Å", "Sr5": "6 Si (2 at 3.24, 2 at 3.42 and 2 at 3.46 Å), 3 Mg (1 at 3.44 and 2 at 3.49 Å) and 5 Sr (2 at 3.75, 2 at 3.81 and 1 at 4.16 Å) [1 more Si at 4.14 Å]", "Sr6": "5 Si (2 at 3.36, 2 at 3.44 and 1 at 3.51 Å), 1 Mg at 3.70 Å and 9 Sr at 3.89 to 4.29 Å", "Mg": "4 Si (1 at 2.80, 2 at 2.86 and 1 at 2.93 Å), 2 Mg at 3.31 Å and 6 Sr at 3.44 to 3.70 Å", "Si1": "1 Si at 2.45 Å and 8 Sr at 3.26 to 3.43 Å", "Si2": "3 Mg (1 at 2.80 and 2 at 2.86 Å) and 6 Sr at 3.18 to 3.46 Å [1 more Sr at 4.14 Å]", "Si3": "2 Si at 2.45 and 2.46 Å (116° apart), 1 Mg at 2.93 Å and 6 Sr (2 at 3.21, 2 at 3.23 and 2 at 3.24 Å)", "Si4 and Si5": "2 Si at 2.46 Å (109° apart) and 7 Sr at 3.23 to 3.51 Å"}, "lowest_mixture_of_other_formulas": [{"formula": "SrSi", "space_group": "Cmcm", "share_of_atoms": 0.609, "formation_energy_eV_per_atom": -0.547, "structure_is_from": "the Materials Project"}, {"formula": "SrMgSi", "space_group": "P4/nmm", "share_of_atoms": 0.261, "formation_energy_eV_per_atom": -0.477, "structure_is_by_analogy": true}, {"formula": "Sr2Si", "space_group": "Pnma", "share_of_atoms": 0.13, "formation_energy_eV_per_atom": -0.463, "structure_is_from": "the Materials Project"}], "energy_above_that_mixture_meV_per_atom": 6}, "notes_on_the_results": {"notes": ["The formation energy is relative to fcc Sr (ferromagnetic in r²SCAN, unlike the real metal; the moments lower it by about 8 meV per atom), hcp Mg and diamond Si.", "The relaxed crystal is itself among the listed phases, one from the Materials Project, and the Materials Project or the COD lists a sample in its space group."]}, "run_times": {"relaxation_and_ground_state": ["The learned potential PET-MAD, first guess at the structure, which DFT may not use (23 atoms): 11 s on 4 vCPUs (AMD EPYC).", "r²SCAN single point (23 atoms, 25 k-points, spin-polarised): 27 s on 16 vCPUs (AMD EPYC).", "r²SCAN relaxation, 2 runs (23 atoms, 60 k-points, 6 steps): 21 s and 28 s (spin-polarised) on 16 vCPUs (AMD EPYC).", "r²SCAN single point, 5 runs (23 atoms): from 7 s (54 k-points, light settings) to 42 s (144 k-points, spin-polarised) on 16 vCPUs (AMD EPYC), summing to 90 s.", "r²SCAN single point with band energies (23 atoms, 144 k-points, bands at 131 k-points, spin-polarised): 83 s on 16 vCPUs (AMD EPYC).", "Together these used 67 vCPU-minutes."]}}